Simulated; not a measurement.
{"formula": "K2VF6", "space_group": "C2/m", "property": "band gap", "method": {"name": "HSE06, without phonons or spin–orbit coupling", "program": "dft", "known_error": "In our tests on 44 magnetic insulators of 3d metals, HSE06 missed the measured gap, mostly an edge of absorption, by 0.7 eV on average, and was usually too wide."}, "notes": ["Excitations within a partly filled d shell can absorb light far below this gap.", "Coordinates of k are in the reciprocal axes of the conventional cell.", "The remaining notes are on the crystal's structure and ground state.", "r²SCAN+U can choose the wrong magnetic order, or give one to a crystal that really has none.", "A U can give moments to a compound with one d electron that really has none, as it does the metal SrVO₃, and VO₂, whose ions really pair.", "With a U, an order of the d orbitals can distort a crystal far more than it really does."], "caution": "The crystal's structure or ground state is in some doubt; see the notes after the results.", "structure": {"cell": {"a": 9.886, "b": 5.588, "c": 4.616, "beta": 90.01}, "sites": [["K", "4i", 0.3317, 0, 0.7026], ["V", "2a", 0, 0, 0], ["F", "4i", 0.1586, 0, 0.2207], ["F", "8j", 0.077, 0.2328, 0.7718]], "relaxed_in": "r²SCAN+U (U = 1 eV on V)", "starting_structure": "a calculated one, made by putting other elements into a structure from the Materials Project or the Crystallography Open Database and relaxing it with the learned potential PET-OMat"}, "values": {"band_gap_eV": 3.23, "gap_type": "direct", "valence_top_at": "zone-boundary point k = (1, 0, 0)", "conduction_bottom_at": "zone-boundary point k = (1, 0, 0)", "least_direct_gap_eV": 3.23, "sizes_of_the_largest_moments_within_atomic_spheres_μB": {"V": 0.78}}, "ground_state": {"method": "r²SCAN+U", "program": "dft", "energy_above_hull_meV_per_atom": 0, "band_gap_eV": 1.33, "magnetic_order": "ferromagnetic", "kind_of_order_is_decided_in_this_method": false}, "notes_on_the_results": {"notes": ["Both edges belong to the majority spin.", "The conduction bands are as low at the zone-boundary point k = (1, 0, −0.5), to within 0.01 eV.", "The remaining notes are on the crystal's structure and ground state.", "The crystal's relaxation began in space group P-3m1 with 9 atoms in the primitive cell, and didn't keep that symmetry.", "The magnetic order is undecided, since the lowest states are too close to rank with confidence."]}, "run_times": {"this_property": ["HSE06 single point with band energies (9 atoms, 50 k-points, bands at 4 k-points, spin-polarised): 18 s on 16 vCPUs (Intel Xeon)."]}}